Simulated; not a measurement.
{"reaction": "ZnH(SH) → ZnH + SH", "what": "Loss of SH from hydrido(sulfanyl)zinc as a radical, in the gas", "ligands": {"SH": "sulfanyl"}, "about": "Each species is calculated as one uncharged molecule in vacuum, in its lowest form found, whatever its form in a real solid, liquid or vapour. Molecules are chosen to fill series, and some have never been made.", "series": ["Loss of SH from MH(SH) as a radical, in the gas", "Loss of X from ZnHX as a radical, in the gas", "Loss of SH from Zn(SH)Z as a radical, in the gas"], "method": {"program": "The DFT code, in Gaussian basis sets, with all electrons and scalar relativity (X2C).", "structures": "Shapes, conformers and spins were searched with the learned potential OrbMol-v2. The lowest few of each spin were then relaxed in PBE0-D3(BJ), which also gave the harmonic vibrations. That used x2c-TZVPPall on C and H, and the energies' basis on other atoms.", "energies": "Single points on those structures, each with a search for lower electronic states, in x2c-TZVPPall (quadruple zeta from K on) with added diffuse functions, and with no counterpoise correction. Open shells are unrestricted, and so is a singlet where that lowers it. Each species has the spin that is lowest in ωB97M-V, which is the main method. ωB97M(2) is a double hybrid.", "CCSD(T)": "On restricted Hartree–Fock orbitals, in x2c-TZVPPall, plus MP2's change on going to x2c-QZVPPall with added diffuse functions. Hf to Hg instead have cc-pwCVTZ-PP and cc-pwCVQZ-PP, with core potentials. The valence is correlated, with any shells just under it, and the rest is frozen. It isn't extrapolated to a complete basis.", "thermal_terms": "An ideal gas at 1 bar, of rigid rotors with PBE0-D3(BJ)'s unscaled harmonic vibrations. The entropy of modes under about 100 cm⁻¹ is damped by Grimme's formula. Only one conformer counts, so entropies and free energies of floppy molecules are rough. All the methods share these terms, and the spin–orbit shift.", "charges_and_bond_orders": "Intrinsic charges and spin populations come from the DFT code's own form of intrinsic atomic orbitals, and bond orders are Wiberg–Mayer indices in similar orbitals.", "spin_orbit_coupling": "Only degenerate radicals' first-order lowering is counted, from their PBE0 orbitals, or for a free atom from the DFT code's built-in PBE atom."}, "check_against_measurements": "This reaction counts as unchecked, as the check had too few cases like it. On 36 measured main-group bond enthalpies (nearly all to H, halogens or alkyls, and none of them to Ga or In), ωB97M-V is off by a mean of 10 kJ/mol (3.1%), and passes the marks that were set beforehand.", "check_of_the_search": "Of 139 random reactions that were searched again, with 2.5 times the effort and other random starts, 0 of 263 species and 2 of 32 saddles came out over 4 kJ/mol lower. The largest fall in a barrier was 41 kJ/mol (13%). The reaction enthalpies moved by a mean of 0.1 kJ/mol (0.04%). That leaves out 1 whose repeat hadn't ended.", "products_less_reactants": {"enthalpy_at_298_K_kJ_per_mol": {"ωB97M-V": 362.8, "PBE0-D3(BJ)": 354.7, "r²SCAN-D4": 355.1, "ωB97M(2)": 364.3, "CCSD(T)": 367.3}, "agreement": "The 5 values agree on its sign. They span 13 kJ/mol, or 3% of ωB97M-V's.", "its_parts_kJ_per_mol": {"ωB97M-V electronic energy": 373.7, "spin–orbit shift": -2.3, "PBE0-D3(BJ) zero-point energy": -14.0, "heating to 298 K": 5.5}, "PBE0-D3(BJ)_entropy_at_298_K_J_per_mol_K": 131, "ωB97M-V_Gibbs_energy_at_1_bar_kJ_per_mol": {"298 K": 324, "500 K": 297, "700 K": 271}, "D3(BJ)_dispersion's_part_of_PBE0's_value_kJ_per_mol": 3.6}, "the_broken_bond_in_PBE0-D3(BJ)": {"ligand": "SH", "distances_Å": {"Zn–S": 2.155}, "bond_order": 0.49, "relaxed_force_constant_N_per_m": 213, "ligand's_intrinsic_charge_e": -0.64, "ligand's_Bader_charge_e": -0.47, "electronic_energy_to_part_the_unrelaxed_fragments_kJ_per_mol": 368, "their_relaxation_afterwards_kJ_per_mol": {"the rest": -4, "the ligand": 0}}, "ceilings_on_the_rate": {"method": "A rough ceiling, as no path was searched: the equilibrium constant, times the rate at which the two products would rejoin if every collision of hard spheres 5 Å across did so, and at most kT/h. A barrier to rejoining, a change of spin or the need to line up makes the real rate lower, perhaps by powers of ten. It's the forward rate alone, in the high-pressure limit, so a small molecule at a reactor's pressure can be far slower, and a surface far faster. The rates aren't checked against measurements, and an error of 10 kJ/mol changes one 8-fold at 300 °C. The methods share their entropies, whose error can be tenfold too, and isn't in the spread.", "200 °C": {"log10_of_the_rate_per_s": {"ωB97M-V": -23.3, "PBE0-D3(BJ)": -22.4, "r²SCAN-D4": -22.4, "ωB97M(2)": -23.4, "CCSD(T)": -23.8}, "spread_across_methods_in_powers_of_ten": 1.4, "in_ωB97M-V": {"set_by": "the products' parting", "ΔH_kJ_per_mol": 363, "log10_of_the_prefactor_of_exp(−ΔH/RT)_per_s": 16.8}}, "300 °C": {"log10_of_the_rate_per_s": {"ωB97M-V": -16.3, "PBE0-D3(BJ)": -15.6, "r²SCAN-D4": -15.6, "ωB97M(2)": -16.5, "CCSD(T)": -16.7}, "spread_across_methods_in_powers_of_ten": 1.1, "in_ωB97M-V": {"set_by": "the products' parting", "ΔH_kJ_per_mol": 363, "log10_of_the_prefactor_of_exp(−ΔH/RT)_per_s": 16.8}}, "400 °C": {"log10_of_the_rate_per_s": {"ωB97M-V": -11.5, "PBE0-D3(BJ)": -10.8, "r²SCAN-D4": -10.9, "ωB97M(2)": -11.6, "CCSD(T)": -11.8}, "spread_across_methods_in_powers_of_ten": 1.0, "in_ωB97M-V": {"set_by": "the products' parting", "ΔH_kJ_per_mol": 363, "log10_of_the_prefactor_of_exp(−ΔH/RT)_per_s": 16.7}}}, "species": [{"species": "ZnH(SH)", "name": "hydrido(sulfanyl)zinc", "formula": "H2SZn", "spin": "singlet", "starts_relaxed": {"by the learned potential": 24, "by DFT, until clearly higher": 3}, "in_PBE0-D3(BJ)": {"bonds_to_the_centre": [{"ligand": "H", "count": 1, "distances_Å": {"Zn–H": 1.514}, "bond_order": 0.61, "relaxed_force_constant_N_per_m": 232, "ligand's_intrinsic_charge_e": -0.46}, {"ligand": "SH", "count": 1, "distances_Å": {"Zn–S": 2.155}, "bond_order": 0.49, "relaxed_force_constant_N_per_m": 213, "ligand's_intrinsic_charge_e": -0.64}], "angles_degrees": {"H–Zn–S": [179]}, "centre's_charge_e": {"intrinsic": 1.11, "Bader": 0.79}, "dipole_moment_D": 1.18, "highest_filled_level_eV": -7.35, "orbital_gap_eV": 6.53, "zero_point_energy_kJ_per_mol": 39.6, "entropy_at_298_K_J_per_mol_K": 268, "strongest_harmonic_infrared_bands_[cm⁻¹,km/mol]": [[404, 19], [428, 69], [456, 54], [643, 6], [1990, 130]], "atoms_Å": "Zn 0.000 0.000 0.000; H 1.349 -0.479 -0.492; S -1.904 0.711 0.715; H -2.566 -0.341 0.202"}}, {"species": "ZnH", "name": "zinc monohydride", "formula": "HZn", "spin": "doublet", "⟨S²⟩_in_ωB97M-V": 0.756, "starts_relaxed": {"by the learned potential": 8, "by DFT, until clearly higher": 1}, "in_PBE0-D3(BJ)": {"bonds_to_the_centre": [{"ligand": "H", "count": 1, "distances_Å": {"Zn–H": 1.599}, "bond_order": 0.59, "relaxed_force_constant_N_per_m": 145, "ligand's_intrinsic_charge_e": -0.54}], "centre's_charge_e": {"intrinsic": 0.54, "Bader": 0.32}, "centre's_intrinsic_spin_population": 0.54, "dipole_moment_D": 0.49, "highest_filled_level_eV": -5.47, "orbital_gap_eV": 3.16, "zero_point_energy_kJ_per_mol": 9.4, "entropy_at_298_K_J_per_mol_K": 204, "strongest_harmonic_infrared_bands_[cm⁻¹,km/mol]": [[1575, 178]], "atoms_Å": "Zn 0.000 0.000 0.000; H -1.233 0.413 0.929"}}, {"species": "SH", "name": "sulfanyl radical", "formula": "HS", "smiles": "[SH]", "spin": "doublet", "⟨S²⟩_in_ωB97M-V": 0.753}], "run_times": ["search over shapes, conformers and spins, with the learned potential OrbMol-v2, 3 runs (2 to 4 atoms): 11 to 19 s each on 4 vCPUs (AMD EPYC, Intel Xeon).", "PBE0-D3(BJ) relaxations and vibrations, in the DFT code, 3 runs (2 to 4 atoms): 5 to 75 s each on 4 vCPUs (AMD EPYC).", "single points in four functionals, with PBE0's charges and bond orders, in the DFT code, 3 runs (2 to 4 atoms): 8 to 41 s each on 4 vCPUs (AMD EPYC).", "CCSD(T) in a triple-zeta basis, and MP2 in a quadruple-zeta one, in the DFT code, 3 runs (2 to 4 atoms): 4 to 15 s each on 4 vCPUs (AMD EPYC).", "PBE0-D3(BJ) single points of the two unrelaxed fragments, in the DFT code (2 atoms): 5 s on 4 vCPUs (AMD EPYC)."]}